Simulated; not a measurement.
{"formula": "BaYAgTe3", "space_group": "Cmcm", "property": "point defect", "of": {"defect": "La on Ba's site"}, "method": {"name": "HSE06 supercell at one k-point, with the atoms held where r²SCAN+rVV10 left them after a search in PBEsol, and corrected for its size", "program": "VASP 6.6.1, with our DFT code for the band gap and the permittivities, and pydefect 0.10.1 for the correction", "known_error": "Twenty donors' levels were 0.13 eV from measured ones on average, but the eight deeper than 0.1 eV were 0.3 off and the worst 1.2."}, "notes": ["Charges from +1 to −1 were calculated, in a supercell of 48 atoms whose images lie 10.1 Å apart. There, at one mean-value k-point, away from Γ, VASP relaxed eleven defect structures with PBEsol, and then, with r²SCAN+rVV10, the best at each charge that the defect held. A relaxation stops, often at its first step in the second functional, once it is predicted to gain under 4 meV more in the first or 8 meV in the second, and that gain is counted. One that runs out of steps may have up to 50 meV left. The size correction (after Kumagai and Oba) uses a static permittivity of 13.5 to 16.9 by axis.", "Only the nearest neighbours are listed, so longer bonds may be left out.", "A shallow level's depth isn't the hybrid's own, since the model takes its mass and permittivity from the study in r²SCAN.", "The remaining notes are on the crystal's structure and ground state.", "r²SCAN+rVV10 puts Cu's and Ag's filled d levels too high, so such a compound's gap is typically 0.6 to 1.1 eV too narrow, and can close.", "With spin–orbit coupling a gap in r²SCAN+rVV10 is usually too narrow, so it needn't be nearer the real one than the gap without."], "caution": "Some of these results are doubtful; see the notes after them.", "structure": {"cell": {"a": 4.505, "b": 14.955, "c": 11.417}, "sites": [["Ag", "4c", 0, 0.4683, 0.25], ["Ba", "4c", 0, 0.7551, 0.25], ["Y", "4a", 0, 0, 0], ["Te", "4c", 0, 0.0797, 0.25], ["Te", "8f", 0, 0.3608, 0.0509]], "relaxed_in": "r²SCAN+rVV10", "starting_structure": "a measured one from the Crystallography Open Database"}, "values": {"host_band_gap_eV": 1.36, "stable_charges": [1, 0], "transition_levels": [{"charges": "+1/0", "above_valence_band_eV": 1.33, "below_conduction_band_eV": 0.03, "kind": "shallow donor"}]}, "ground_state": {"method": "r²SCAN+rVV10", "program": "our DFT code", "energy_above_hull_meV_per_atom": 0, "magnetic_order": "none"}, "notes_on_the_results": {"notes": ["VASP then ran HSE06 on three of the defect's structures and on the perfect cell, with the atoms held. Those are the states that were stable in r²SCAN or might become so, with any other spin that lay lowest in PBEsol but that neither of the two could hold, and the hybrid hasn't tested any other charge. The valence-band top is the perfect cell's highest level, moved by r²SCAN's step from its k-point to the true top, and the gap of 1.4 eV is HSE06's by our DFT code. These values leave out spin–orbit coupling, which narrows the ground state's gap by 0.23 eV.", "As the Fermi level rises through the gap, the defect's charge goes from +1 to 0. (+1/0) is shallow: no deeper state of its electron was found, and a hydrogen-like model with a calculated band mass of 0.59 free-electron masses binds it by roughly 0.033 eV. No negative state was found to be stable in the gap (though the crossing (+1/−1) lies only 0.12 eV inside the conduction band).", "Counting from the valence-band top, the study from r²SCAN+rVV10's energies, in the same gap, has (+1/0) shallow, about 0.033 eV from the conduction-band bottom by a hydrogen-like model.", "At a charge of +1, it has 8 Te at 3.34 to 3.82 Å and 2 Ag at 3.83 to 3.94 Å, where Ba had 8 Te at 3.46 to 3.85 Å and 2 Ag at 3.90 Å.", "Where La has a partly filled d or f shell, its levels are less sure, since its structures and spins come from semilocal functionals, and a hybrid too can misplace such a shell. At a charge of −1 the extra electrons spread widely from each of the search's usual starting structures that settled in PBEsol, whose conduction band lies too low. So four distorted starting structures were relaxed again at a k-point where that band lies 0.46 eV higher. None gave a settled structure with those electrons localised in the gap. A DX centre isn't ruled out."]}, "run_times": {"this_property": ["Our DFT code, r²SCAN single point, 2 runs (12 atoms): 11 s (24 k-points) and 41 s (120 k-points) on 4 vCPUs.", "Our DFT code, r²SCAN single point with band energies (12 atoms, 24 k-points, bands at 49 k-points): 8 s on 16 vCPUs (AMD EPYC).", "Our DFT code, r²SCAN single point with band energies, 2 runs (12 atoms): 25 s (24 k-points, bands at 8 k-points) and 41 s (81 k-points, bands at 4 k-points) on 4 vCPUs (Intel Xeon).", "Our DFT code, HSE06 single point (12 atoms, 48 k-points): 76 s on 32 vCPUs (AMD EPYC).", "Our DFT code, r²SCAN DFPT Γ-point phonons, permittivity and Born charges with their ground state (12 atoms, 81 k-points, further k-points of its own for the field's response): 1.9 min on 16 vCPUs (AMD EPYC).", "pydefect, finite-size charge corrections, 15 runs: 2 to 4 s each on 4 vCPUs, summing to 35 s.", "Its runs, timed or not, include those on the perfect crystal, and the semilocal search for the defect's structures."]}}